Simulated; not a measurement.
{"material": "amorphous Sc₀.₉Hf₀.₁O₀.₉₄N₀.₄ on GaN", "family": "amorphous insulators on GaN and silicon carbide", "design": {"channel": "GaN", "host": "Sc", "guest": "Hf", "share": 0.1, "nitrogen": 0.3}, "what": "one cell of amorphous Sc₀.₉Hf₀.₁O₀.₉₄N₀.₄", "formula": "Hf5Sc41N19O43", "method": "Quenched from the melt with the learned potential PET-MAD, which also gave the vibrations, and relaxed with its cell in r²SCAN (our DFT code). The gap with vibrations is from one snapshot, so its difference from the gap at rest is noisy. A gap is at Γ. It passes over one filled level for every 20 anions, and up to as many empty ones that are spread over fewer than ten atoms. The optical permittivity is from r²SCAN in VASP.", "check_against_measurements": {"summary": "Barriers for holes were compared with 18 photoemission values from three groups, mostly of simple oxides on GaN. A change of insulator within one group's values was 0.63 eV off, against 1.03 eV for predicting no change, but among the metal oxides alone it was hardly better than predicting no change. Barriers for electrons failed the same check (1.6 eV off, no better than no change), and oxynitrides, the interface's own dipole and the other properties are unchecked.", "properties": {"barrier for holes": {"bar": "missed, with an error in a change of 0.63 eV, where 0.5 was allowed and predicting no change gives 1.03", "least_change_taken_as_resolved": "0.65 eV"}}, "failed": {"barrier for electrons": "an error in a change of 1.63 eV, against a bar of 0.50 and 1.60 for predicting no change"}}, "known_limit": "Against 12 measured cases on GaN and SiC, ten of this method's conduction edges were within about 0.8 eV, as often high as low. MgO's was about 3 eV too low, and that of an oxide of Al and Ti 1.5 eV too high. So a change in the barrier for electrons between insulators was no better than predicting none.", "caveats": ["By our own rule, a cell is partly crystallised if its cations' strongest Bragg peak is over half a perfect crystal's. Glassy ones have 0.15 to 0.4 of it, and some lie between.", "The hybrid's gaps of these glasses can miss those of real films by about 2 eV either way. Silica's is 9.9 eV against a measured 8.9 (Afanas'ev and Stesmans, 2000), and MgO's barriers on GaN are 2.3 eV for holes and 0.1 for electrons, against a measured 1.2 and 2.8 (Supardan and colleagues, 2019)."], "quench_ps": 13.8, "partly_crystallised": false, "gap_ev": {"r2scan": 3.012, "hse06": 3.94, "dielectric_dependent_pbe0": 4.214, "dielectric_dependent_pbe0_with_vibrations": 4.152}, "cations": {"Hf": {"anions_around": 5.8, "median_bond_angstrom": 2.127}, "Sc": {"anions_around": 5.756, "median_bond_angstrom": 2.126}}, "largest_force_left_ev_angstrom": 0.04, "structure_from_learned_potential": {"lattice_angstrom": [[11.121, 0.0, 0.0], [0.0, 11.121, 0.0], [0.0, 0.0, 11.121]], "sites_fractional": [["O", 0.4672, 0.1363, 0.3748], ["Sc", 0.4811, 0.7777, 0.9149], ["O", 0.8966, 0.109, 0.0971], ["O", 0.1737, 0.9107, 0.7223], ["Sc", 0.3053, 0.4737, 0.5164], ["Sc", 0.5947, 0.4401, 0.4839], ["N", 0.1655, 0.1555, 0.1888], ["Sc", 0.1281, 0.2489, 0.5647], ["Sc", 0.0534, 0.7849, 0.9563], ["O", 0.1936, 0.3494, 0.4188], ["O", 0.6758, 0.3002, 0.8777], ["Sc", 0.5617, 0.1311, 0.8431], ["Sc", 0.7261, 0.7111, 0.8108], ["Sc", 0.6914, 0.7492, 0.3563], ["O", 0.9633, 0.4709, 0.5545], ["O", 0.6506, 0.9009, 0.232], ["Sc", 0.9944, 0.8069, 0.6583], ["Sc", 0.2921, 0.0263, 0.8235], ["N", 0.3205, 0.9245, 0.3748], ["N", 0.4634, 0.9582, 0.8693], ["O", 0.6699, 0.0766, 0.9745], ["O", 0.3759, 0.0414, 0.6544], ["O", 0.9456, 0.3453, 0.3278], ["O", 0.1826, 0.8872, 0.0289], ["N", 0.6372, 0.3877, 0.1104], ["Sc", 0.0221, 0.2855, 0.1745], ["Sc", 0.7151, 0.479, 0.945], ["O", 0.2418, 0.5589, 0.3427], ["N", 0.9228, 0.97, 0.6232], ["O", 0.2253, 0.3805, 0.6541], ["N", 0.3472, 0.6739, 0.8441], ["O", 0.5623, 0.749, 0.7325], ["O", 0.845, 0.7074, 0.6751], ["Sc", 0.5053, 0.9612, 0.3578], ["Sc", 0.5593, 0.9702, 0.0818], ["Sc", 0.7487, 0.2323, 0.0504], ["Sc", 0.523, 0.6224, 0.1575], ["N", 0.1859, 0.6065, 0.5711], ["O", 0.9975, 0.9816, 0.2742], ["O", 0.909, 0.4398, 0.7906], ["Sc", 0.832, 0.2781, 0.4599], ["O", 0.4982, 0.7003, 0.3484], ["Sc", 0.4766, 0.3704, 0.0148], ["Sc", 0.0652, 0.0213, 0.105], ["O", 0.4012, 0.2827, 0.16], ["N", 0.6011, 0.8792, 0.5032], ["O", 0.0999, 0.8429, 0.4982], ["O", 0.8447, 0.8448, 0.3842], ["Sc", 0.9942, 0.009, 0.4523], ["Hf", 0.3091, 0.1487, 0.0671], ["O", 0.17, 0.1051, 0.9484], ["Sc", 0.9837, 0.489, 0.9549], ["Sc", 0.0514, 0.4832, 0.4008], ["Sc", 0.5623, 0.2641, 0.2723], ["N", 0.1579, 0.0966, 0.4738], ["O", 0.7024, 0.8431, 0.9463], ["Sc", 0.2595, 0.3019, 0.8157], ["Sc", 0.8307, 0.9827, 0.9564], ["O", 0.4437, 0.4022, 0.3839], ["Sc", 0.4952, 0.5616, 0.7805], ["N", 0.584, 0.6117, 0.9632], ["O", 0.3908, 0.4367, 0.8626], ["Sc", 0.3027, 0.8639, 0.1693], ["Sc", 0.8208, 0.288, 0.7502], ["O", 0.8461, 0.6223, 0.9466], ["N", 0.3987, 0.207, 0.9097], ["N", 0.4026, 0.0245, 0.1586], ["Sc", 0.5155, 0.9281, 0.6781], ["Sc", 0.8046, 0.5376, 0.623], ["O", 0.171, 0.1612, 0.7259], ["O", 0.3706, 0.5163, 0.1086], ["Hf", 0.7904, 0.4615, 0.2271], ["O", 0.9657, 0.9128, 0.854], ["O", 0.4571, 0.7892, 0.098], ["O", 0.9546, 0.2214, 0.627], ["Sc", 0.1368, 0.5977, 0.191], ["Hf", 0.0093, 0.0679, 0.7506], ["Sc", 0.2712, 0.5506, 0.9501], ["Hf", 0.9786, 0.7925, 0.2675], ["Sc", 0.773, 0.73, 0.072], ["Sc", 0.2434, 0.7272, 0.7078], ["N", 0.1612, 0.7699, 0.2489], ["N", 0.9217, 0.8421, 0.0927], ["N", 0.7071, 0.6286, 0.2111], ["Sc", 0.2362, 0.7347, 0.4164], ["Sc", 0.7486, 0.9893, 0.5542], ["O", 0.1438, 0.4129, 0.1616], ["N", 0.9686, 0.5987, 0.2762], ["Sc", 0.8021, 0.0227, 0.2575], ["N", 0.8825, 0.3826, 0.0717], ["N", 0.7, 0.3631, 0.3563], ["O", 0.1443, 0.4317, 0.8738], ["O", 0.463, 0.5341, 0.5978], ["Hf", 0.2533, 0.9611, 0.549], ["Sc", 0.0841, 0.5096, 0.6947], ["O", 0.6447, 0.0569, 0.6941], ["O", 0.731, 0.3579, 0.6001], ["O", 0.6832, 0.5378, 0.7626], ["Sc", 0.516, 0.7091, 0.5309], ["O", 0.076, 0.6824, 0.7837], ["O", 0.6695, 0.1397, 0.1942], ["Sc", 0.3013, 0.4008, 0.2605], ["Sc", 0.2852, 0.1083, 0.3312], ["O", 0.108, 0.6196, 0.0153], ["O", 0.3574, 0.7959, 0.5808], ["O", 0.8798, 0.1412, 0.8498], ["O", 0.6813, 0.6038, 0.4961], ["N", 0.8182, 0.0994, 0.4222]]}, "structure_after_r2scan": {"lattice_angstrom": [[10.89, -0.069, -0.064], [-0.069, 11.263, -0.067], [-0.064, -0.067, 11.198]], "sites_fractional": [["O", 0.4645, 0.1415, 0.3737], ["Sc", 0.4894, 0.7816, 0.9181], ["O", 0.8936, 0.1098, 0.0983], ["O", 0.1741, 0.9153, 0.7237], ["Sc", 0.3087, 0.4726, 0.5137], ["Sc", 0.5974, 0.444, 0.4818], ["N", 0.1613, 0.1561, 0.1873], ["Sc", 0.1267, 0.2477, 0.565], ["Sc", 0.0435, 0.7784, 0.9566], ["O", 0.1938, 0.3444, 0.4164], ["O", 0.6757, 0.2977, 0.8764], ["Sc", 0.5624, 0.1334, 0.842], ["Sc", 0.7309, 0.7108, 0.8091], ["Sc", 0.6921, 0.7527, 0.3612], ["O", 0.9668, 0.4664, 0.5558], ["O", 0.6476, 0.9047, 0.2369], ["Sc", 0.9953, 0.8114, 0.6615], ["Sc", 0.295, 0.0337, 0.8205], ["N", 0.3212, 0.9263, 0.3743], ["N", 0.4629, 0.958, 0.867], ["O", 0.6679, 0.0776, 0.9738], ["O", 0.3799, 0.0441, 0.6533], ["O", 0.9466, 0.3434, 0.3269], ["O", 0.171, 0.8789, 0.0408], ["N", 0.6382, 0.3874, 0.11], ["Sc", 0.0187, 0.2836, 0.1731], ["Sc", 0.7203, 0.4783, 0.9391], ["O", 0.239, 0.5535, 0.3446], ["N", 0.9235, 0.9713, 0.6237], ["O", 0.2295, 0.3823, 0.6498], ["N", 0.3523, 0.675, 0.844], ["O", 0.5669, 0.7497, 0.7303], ["O", 0.8503, 0.7024, 0.676], ["Sc", 0.5078, 0.97, 0.361], ["Sc", 0.558, 0.9788, 0.0877], ["Sc", 0.7475, 0.2333, 0.0481], ["Sc", 0.5155, 0.6294, 0.1684], ["N", 0.1922, 0.607, 0.5713], ["O", 0.9987, 0.9744, 0.2711], ["O", 0.9045, 0.4371, 0.793], ["Sc", 0.8327, 0.2781, 0.458], ["O", 0.4905, 0.6941, 0.3524], ["Sc", 0.4749, 0.3724, 0.0192], ["Sc", 0.0597, 0.0179, 0.1025], ["O", 0.3988, 0.2821, 0.1584], ["N", 0.6038, 0.8803, 0.5035], ["O", 0.1038, 0.8411, 0.5044], ["O", 0.853, 0.8386, 0.3872], ["Sc", 0.9929, 0.998, 0.4493], ["Hf", 0.303, 0.1475, 0.0659], ["O", 0.1622, 0.0889, 0.9477], ["Sc", 0.9882, 0.4856, 0.9558], ["Sc", 0.052, 0.4812, 0.4007], ["Sc", 0.5613, 0.2667, 0.2706], ["N", 0.1556, 0.0943, 0.4761], ["O", 0.6951, 0.8446, 0.9406], ["Sc", 0.2663, 0.3104, 0.8099], ["Sc", 0.8261, 0.9801, 0.953], ["O", 0.4449, 0.4021, 0.3815], ["Sc", 0.4971, 0.5646, 0.7795], ["N", 0.5953, 0.618, 0.9645], ["O", 0.3975, 0.4397, 0.8643], ["Sc", 0.2985, 0.863, 0.1745], ["Sc", 0.8197, 0.2841, 0.7476], ["O", 0.8544, 0.623, 0.948], ["N", 0.3943, 0.2064, 0.9089], ["N", 0.396, 0.0258, 0.1567], ["Sc", 0.5156, 0.9267, 0.6805], ["Sc", 0.8073, 0.5349, 0.6253], ["O", 0.1727, 0.168, 0.7287], ["O", 0.3712, 0.5168, 0.1104], ["Hf", 0.7922, 0.466, 0.2267], ["O", 0.9616, 0.9091, 0.8509], ["O", 0.4547, 0.7902, 0.1004], ["O", 0.9519, 0.2205, 0.6274], ["Sc", 0.137, 0.5929, 0.192], ["Hf", 0.0121, 0.0679, 0.7547], ["Sc", 0.2751, 0.5546, 0.95], ["Hf", 0.9733, 0.786, 0.2596], ["Sc", 0.7578, 0.7246, 0.0648], ["Sc", 0.2466, 0.7332, 0.7105], ["N", 0.1596, 0.7624, 0.2559], ["N", 0.9111, 0.8417, 0.0886], ["N", 0.7063, 0.6337, 0.2146], ["Sc", 0.2404, 0.7318, 0.4195], ["Sc", 0.7484, 0.9971, 0.5574], ["O", 0.1426, 0.4109, 0.1566], ["N", 0.966, 0.5915, 0.2736], ["Sc", 0.8008, 0.0255, 0.2532], ["N", 0.883, 0.3815, 0.0686], ["N", 0.7028, 0.3672, 0.3538], ["O", 0.1487, 0.4355, 0.8693], ["O", 0.4669, 0.5353, 0.5973], ["Hf", 0.2542, 0.9608, 0.548], ["Sc", 0.09, 0.5129, 0.6931], ["O", 0.6463, 0.0604, 0.6957], ["O", 0.7289, 0.3581, 0.5973], ["O", 0.6847, 0.5386, 0.7627], ["Sc", 0.5198, 0.7089, 0.535], ["O", 0.0807, 0.6837, 0.7827], ["O", 0.6617, 0.1375, 0.1902], ["Sc", 0.2985, 0.3971, 0.2606], ["Sc", 0.2795, 0.1093, 0.332], ["O", 0.1115, 0.6196, 0.0168], ["O", 0.3619, 0.801, 0.5832], ["O", 0.8798, 0.1393, 0.8501], ["O", 0.6852, 0.6066, 0.4966], ["N", 0.8174, 0.0988, 0.4189]]}, "run_times": ["r²SCAN and HSE06 on the channel's crystal in our DFT code (4 atoms): 11 s on 16 vCPUs (Intel Xeon).", "melt, quench and vibrations of the glass with PET-MAD, 6 runs (108 atoms): 833 to 1,742 s each on 4 vCPUs (AMD EPYC, Intel Xeon).", "r²SCAN relaxation of the glass in our DFT code, 6 runs (108 atoms): 152 to 447 s each on 16 vCPUs (Intel Xeon).", "levels of the glass in our DFT code, once with HSE06 and twice with dielectric-dependent PBE0, 6 runs (108 atoms): 339 to 710 s each on 16 vCPUs (Intel Xeon).", "melt and quench of the insulator on the channel with PET-MAD, 10 runs (291 atoms): 567 to 2,754 s each on 16 vCPUs (AMD EPYC, Intel Xeon).", "r²SCAN relaxation of the stack in our DFT code, 10 runs (381 atoms): 418 to 857 s each on 16 vCPUs (Intel Xeon)."]}